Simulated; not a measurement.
{"formula": "InGa3N4", "space_group": "P3m1", "property": "phonon spectrum", "method": {"name": "harmonic phonons by finite displacements in r²SCAN", "program": "The DFT code for the forces and phonopy 4.13 for the interpolation, with our own scripts for the force constants and sums", "known_error": "In our tests of r²SCAN on insulators without moments, the highest optical frequency at Γ, without any longitudinal shift, was typically 1.3% from the measured one (91 crystals) and the entropy at 298 K 1.2% (62), with nine in ten within about 6 and 4%, but one soft polar mode was 30% too low."}, "notes": ["The force constants are from frozen waves at 4 distinct wavevectors, on a superlattice that is at least 6 Å across.", "The LO–TO splitting is from Born charges and ε∞ found by perturbation theory with r²SCAN.", "The optical frequencies at Γ are without the shift of the longitudinal modes.", "On a superlattice under 10 Å across the displacements may be off by 5% or more, since it has few of the long waves on which they rest.", "The sums over the modes are given whether or not the crystal survives to each temperature, and leave out anharmonicity and thermal expansion.", "An instability between the calculated wavevectors could be missed, as could a weak one to a uniform strain.", "The Debye temperature is that of a Debye spectrum with the same mean frequency, and can lie far from the usual one, which rests on the sound waves.", "The dispersion's lines are in the reciprocal axes of the conventional cell, and run from Γ up to the wave that doubles the primitive cell. A point with * is interpolated, which is least sure for the lowest branches, and can make a real mode imaginary. At ζ = 0 the longitudinal modes have their shift for that direction. On a superlattice under 10 Å across, a low mode with * can be off by half or more, as one was in our test of HfVGe."], "structure": {"cell": {"a": 3.267, "c": 10.718}, "sites": [["In", "1a", 0, 0, 0], ["Ga", "1a", 0, 0, 0.4997], ["Ga", "1b", "1/3", "2/3", 0.2605], ["Ga", "1b", "1/3", "2/3", 0.7387], ["N", "1a", 0, 0, 0.2031], ["N", "1a", 0, 0, 0.6814], ["N", "1b", "1/3", "2/3", 0.4422], ["N", "1b", "1/3", "2/3", 0.9181]], "relaxed_in": "r²SCAN", "starting_structure": "a calculated one from the Alexandria database"}, "values": {"has_imaginary_modes": false, "highest_frequency_cm-1": 735, "optical_frequencies_at_gamma_cm-1": [79, 79, 102, 102, 133, 133, 203, 228, 314, 496, 496, 506, 506, 512, 512, 522, 560, 560, 652, 696, 725], "highest_longitudinal_frequency_at_gamma_cm-1": 735, "frequencies_at_zone_boundary_cm-1": {"A": [46, 46, 55, 55, 107, 107, 110, 121, 133, 133, 272, 302, 496, 496, 506, 506, 512, 512, 560, 560, 630, 695, 712, 735], "M": [97, 119, 150, 155, 170, 180, 186, 218, 264, 289, 314, 316, 516, 534, 541, 551, 583, 596, 597, 620, 641, 642, 663, 683], "L": [98, 119, 149, 157, 170, 186, 187, 203, 272, 295, 311, 312, 517, 532, 537, 551, 579, 597, 602, 620, 639, 645, 662, 683]}, "dispersion_cm-1": {"(ζ, 0, 0)": {"ζ = 0": [0, 0, 0, 79, 79, 102, 102, 133, 133, 203, 228, 314, 496, 501, 506, 511, 512, 522, 547, 560, 652, 683, 696, 725], "ζ = 1/8*": [45, 54, 90, 95, 115, 118, 135, 144, 167, 205, 230, 307, 499, 510, 513, 517, 526, 533, 560, 566, 649, 679, 688, 713], "ζ = 1/4*": [75, 98, 117, 138, 142, 157, 164, 187, 221, 245, 259, 290, 506, 519, 527, 531, 553, 563, 579, 584, 644, 669, 674, 693], "ζ = 3/8*": [91, 117, 141, 150, 162, 168, 181, 223, 254, 276, 298, 302, 513, 530, 537, 545, 574, 587, 592, 609, 640, 654, 666, 683], "ζ = 1/2": [97, 119, 150, 155, 170, 180, 186, 218, 264, 289, 314, 316, 516, 534, 541, 551, 583, 596, 597, 620, 641, 642, 663, 683]}, "(ζ, ζ, 0)": {"ζ = 0": [0, 0, 0, 79, 79, 102, 102, 133, 133, 203, 228, 314, 496, 501, 506, 511, 512, 522, 547, 560, 652, 683, 696, 725], "ζ = 1/6*": [102, 106, 133, 144, 154, 167, 184, 198, 225, 254, 268, 287, 516, 528, 529, 539, 558, 570, 587, 589, 641, 663, 668, 687], "ζ = 1/4*": [106, 132, 151, 168, 194, 209, 219, 226, 250, 267, 295, 297, 536, 542, 551, 566, 577, 589, 601, 614, 628, 642, 655, 671], "ζ = 1/3*": [100, 133, 172, 184, 194, 230, 249, 250, 255, 257, 293, 294, 538, 564, 567, 579, 584, 591, 606, 608, 623, 647, 647, 649], "ζ = 1/2": [97, 119, 150, 155, 170, 180, 186, 218, 264, 289, 314, 316, 516, 534, 541, 551, 583, 596, 597, 620, 641, 642, 663, 683]}, "(0, 0, ζ)": {"ζ = 0": [0, 0, 0, 79, 79, 102, 102, 133, 133, 203, 229, 314, 496, 496, 506, 506, 512, 512, 560, 560, 629, 696, 711, 735], "ζ = 1/8*": [13, 13, 30, 76, 76, 103, 103, 133, 133, 190, 239, 313, 496, 496, 506, 506, 512, 512, 560, 560, 629, 696, 711, 735], "ζ = 1/4*": [26, 26, 59, 70, 70, 105, 105, 133, 133, 168, 255, 310, 496, 496, 506, 506, 512, 512, 560, 560, 629, 695, 711, 735], "ζ = 3/8*": [38, 38, 62, 62, 87, 106, 106, 133, 133, 143, 267, 305, 496, 496, 506, 506, 512, 512, 560, 560, 629, 695, 712, 735], "ζ = 1/2": [46, 46, 55, 55, 107, 107, 110, 121, 133, 133, 272, 302, 496, 496, 506, 506, 512, 512, 560, 560, 630, 695, 712, 735]}}, "density_of_states": {"bin_width_cm-1": 40, "percent_of_modes": [0, 2, 8, 9, 11, 6, 7, 8, 0, 0, 0, 0, 4, 13, 12, 7, 10, 3, 0]}, "mean_frequency_cm-1": 391, "mean_frequency_by_element_cm-1": {"In": 175, "Ga": 232, "N": 565}, "debye_temperature_of_the_mean_frequency_K": 750, "widest_gap_cm-1": 180, "branch_groups": [{"branches": 12, "range_cm-1": [0, 316], "kinetic_energy_percent": {"Ga": 70, "In": 24}}, {"branches": 12, "range_cm-1": [496, 735], "kinetic_energy_percent": {"N": 93}}], "zero_point_energy_meV_per_atom": 72.8, "vibrational_free_energy_meV_per_atom": {"50 K": 73, "100 K": 71, "200 K": 63, "298 K": 48, "600 K": -33, "1000 K": -194}, "vibrational_entropy_J_per_K_mol_atoms": {"50 K": 1.0, "100 K": 4.3, "200 K": 11.5, "298 K": 17.9, "600 K": 32.5, "1000 K": 44.5}, "isochoric_heat_capacity_J_per_K_mol_atoms": {"50 K": 2.6, "100 K": 7.3, "200 K": 13.9, "298 K": 18.1, "600 K": 22.8, "1000 K": 24.1}, "isochoric_specific_heat_at_298_K_J_per_g_K": 0.382, "mean_on_site_force_constant_N_per_m": {"In": 312, "Ga": 272, "N": 275}, "rms_displacement_along_one_axis_at_298_K_Å": {"In": 0.069, "Ga": 0.062, "N": 0.068}, "rms_displacement_along_one_axis_at_0_K_Å": {"In": 0.034, "Ga": 0.036, "N": 0.05}, "rms_displacement_by_axis_at_298_K_Å": {"In": {"c": 0.07, "perpendicular to c": 0.069}, "Ga": {"c": 0.061, "perpendicular to c": 0.063}, "N": {"c": 0.066, "perpendicular to c": 0.069}}}, "ground_state": {"method": "r²SCAN", "program": "dft", "energy_above_hull_meV_per_atom": 64, "magnetic_order": "none"}, "notes_on_the_results": {"notes": ["The zone's boundary is listed only where a wave doubles the cell. The softest mode there has 51% of its kinetic energy on Ga, 36% on In and 13% on N, and moves the atoms mostly perpendicular to c.", "The remaining notes are on the crystal's structure and ground state.", "At its size, the gap in r²SCAN is typically 20 to 40% too narrow, by our tests, and can be under half the real one."]}, "run_times": {"this_property": ["r²SCAN single point, 17 runs (8 atoms, 288 k-points): 11 to 23 s each on 4 vCPUs (AMD EPYC), summing to 5.7 min.", "r²SCAN single point, 40 runs (16 atoms, 144 k-points): 11 to 28 s each on 16 vCPUs, summing to 9.4 min.", "r²SCAN DFPT permittivity and Born charges with their ground state (8 atoms, 225 k-points, 972-point k-mesh for the density and further k-points of its own for the field's response): 67 s on 16 vCPUs (AMD EPYC).", "phonopy, phonon spectrum and thermal properties from given force constants (8 atoms): 2 s on 4 vCPUs (Intel Xeon).", "phonopy, phonon density of states from given force constants (8 atoms): 2 s on 4 vCPUs (Intel Xeon).", "phonopy, phonon dispersion from given force constants (8 atoms): 1 s on 4 vCPUs (Intel Xeon).", "Together these used 3.2 vCPU-hours."]}}